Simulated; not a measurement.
{"formula": "Ba2CaTeO6", "space_group": "Fm-3m", "property": "phonon spectrum", "method": {"name": "harmonic phonons by finite displacements in r²SCAN", "program": "Our DFT code for the forces and phonopy 4.13 for the interpolation, with our own scripts for the force constants and sums", "known_error": "In our tests of r²SCAN on insulators without moments, the highest optical frequency at Γ, without any longitudinal shift, was typically 1.3% from the measured one (91 crystals) and the entropy at 298 K 1.2% (62), with nine in ten within about 6 and 4%, but one soft polar mode was 30% too low."}, "notes": ["The force constants are from frozen waves at 8 distinct wavevectors, on a superlattice that is at least 23 Å across.", "The LO–TO splitting is from Born charges and ε∞ found by perturbation theory in our DFT code with r²SCAN.", "The sums over the modes are given whether or not the crystal survives to each temperature, and leave out anharmonicity and thermal expansion.", "An instability between the calculated wavevectors could be missed, as could a weak one to a uniform strain.", "The Debye temperature is that of a Debye spectrum with the same mean frequency, and can lie far from the usual one, which rests on the sound waves.", "The dispersion's lines are in the reciprocal axes of the conventional cell, and run from Γ up to the wave that doubles the primitive cell. At ζ = 0 the longitudinal modes have their shift for that direction.", "The values leave out spin–orbit coupling.", "The remaining notes are on the crystal's structure and ground state.", "The gap in r²SCAN is typically 20 to 30% too narrow, by our tests."], "values": {"has_imaginary_modes": false, "highest_frequency_cm-1": 746, "optical_frequencies_at_gamma_cm-1": [35, 35, 35, 102, 102, 102, 114, 114, 114, 256, 256, 256, 265, 265, 265, 373, 373, 373, 394, 394, 394, 597, 597, 650, 650, 650, 745], "frequencies_at_zone_boundary_cm-1": {"X": [78, 80, 80, 87, 93, 93, 117, 117, 136, 161, 169, 169, 251, 251, 252, 279, 279, 282, 374, 374, 394, 394, 431, 468, 598, 649, 649, 654, 701, 735], "L": [84, 84, 86, 86, 95, 102, 106, 130, 130, 134, 134, 179, 242, 265, 265, 271, 285, 285, 372, 372, 384, 384, 431, 445, 607, 607, 642, 642, 740, 743]}, "dispersion_cm-1": {"(ζ, 0, 0)": {"ζ = 0": [0, 0, 0, 35, 35, 35, 102, 102, 102, 114, 114, 154, 256, 256, 256, 265, 265, 310, 373, 373, 394, 394, 394, 448, 597, 597, 650, 650, 731, 745], "ζ = 1/2": [57, 57, 67, 91, 98, 98, 100, 115, 115, 118, 118, 181, 258, 258, 268, 269, 269, 269, 374, 374, 393, 393, 413, 455, 597, 617, 649, 649, 722, 743], "ζ = 1": [78, 80, 80, 87, 93, 93, 117, 117, 136, 161, 169, 169, 251, 251, 252, 279, 279, 282, 374, 374, 394, 394, 431, 468, 598, 649, 649, 654, 701, 735]}, "(ζ, ζ, 0)": {"ζ = 0": [0, 0, 0, 35, 35, 35, 102, 102, 102, 114, 114, 154, 256, 256, 256, 265, 265, 310, 373, 373, 394, 394, 394, 448, 597, 597, 650, 650, 731, 745], "ζ = 1/2": [72, 78, 86, 92, 100, 107, 114, 123, 128, 134, 134, 171, 249, 261, 265, 271, 271, 291, 372, 375, 385, 386, 433, 449, 607, 611, 642, 650, 732, 740], "ζ = 1": [78, 80, 80, 87, 93, 93, 117, 117, 136, 161, 169, 169, 251, 251, 252, 279, 279, 282, 374, 374, 394, 394, 431, 468, 598, 649, 649, 654, 701, 735]}, "(ζ, ζ, ζ)": {"ζ = 0": [0, 0, 0, 35, 35, 35, 102, 102, 102, 114, 114, 154, 256, 256, 256, 265, 265, 310, 373, 373, 394, 394, 394, 448, 597, 597, 650, 650, 731, 745], "ζ = 1/4": [55, 55, 77, 87, 96, 96, 97, 98, 98, 123, 123, 154, 250, 264, 264, 272, 272, 295, 371, 371, 390, 390, 410, 449, 602, 602, 647, 647, 734, 745], "ζ = 1/2": [84, 84, 86, 86, 95, 102, 106, 130, 130, 134, 134, 179, 242, 265, 265, 271, 285, 285, 372, 372, 384, 384, 431, 445, 607, 607, 642, 642, 740, 743]}}, "density_of_states": {"bin_width_cm-1": 40, "percent_of_modes": [0, 6, 19, 11, 3, 0, 16, 4, 0, 13, 3, 4, 0, 0, 1, 6, 7, 1, 6]}, "mean_frequency_cm-1": 310, "mean_frequency_by_element_cm-1": {"Ba": 96, "Ca": 263, "Te": 264, "O": 397}, "debye_temperature_of_the_mean_frequency_K": 596, "widest_gap_cm-1": 129, "branch_groups": [{"branches": 12, "range_cm-1": [0, 183], "kinetic_energy_percent": {"Ba": 49, "O": 34, "Te": 15}}, {"branches": 6, "range_cm-1": [242, 310], "kinetic_energy_percent": {"O": 55, "Ca": 42}}, {"branches": 6, "range_cm-1": [369, 468], "kinetic_energy_percent": {"O": 82, "Te": 15}}, {"branches": 4, "range_cm-1": [597, 654], "kinetic_energy_percent": {"O": 95}}, {"branches": 2, "range_cm-1": [701, 746], "kinetic_energy_percent": {"O": 95}}], "zero_point_energy_meV_per_atom": 57.7, "vibrational_free_energy_meV_per_atom": {"50 K": 57, "100 K": 55, "200 K": 42, "298 K": 21, "600 K": -81, "1000 K": -272}, "vibrational_entropy_J_per_K_mol_atoms": {"50 K": 2.3, "100 K": 7.5, "200 K": 16.8, "298 K": 24.2, "600 K": 39.6, "1000 K": 51.8}, "isochoric_heat_capacity_J_per_K_mol_atoms": {"50 K": 4.9, "100 K": 10.3, "200 K": 16.7, "298 K": 20.0, "600 K": 23.4, "1000 K": 24.4}, "isochoric_specific_heat_at_298_K_J_per_g_K": 0.372, "mean_on_site_force_constant_N_per_m": {"Ba": 89, "Ca": 176, "Te": 755, "O": 190}, "rms_displacement_along_one_axis_at_298_K_Å": {"Ba": 0.084, "Ca": 0.066, "Te": 0.053, "O": 0.106}, "rms_displacement_along_one_axis_at_0_K_Å": {"Ba": 0.037, "Ca": 0.042, "Te": 0.027, "O": 0.063}}, "structure": {"cell": {"a": 8.41}, "sites": [["Ba", "8c", 0.25, 0.25, 0.25], ["Ca", "4a", 0, 0, 0], ["Te", "4b", 0.5, 0.5, 0.5], ["O", "24e", 0.2705, 0, 0]], "relaxed_in": "r²SCAN", "starting_structure": "a calculated one from the Open Quantum Materials Database"}, "measured": ["The measured highest Raman-active phonon that isn't an LO mode is 748 cm⁻¹, by Raman scattering (Liegeois-Duyckaerts and Tarte, Spectrochimica Acta Part A, 1974).", "A measured frequency includes anharmonicity, which a harmonic one leaves out, and a mode that the measurement doesn't see can lie higher."], "ground_state": {"method": "r²SCAN", "program": "our DFT code", "energy_above_hull_meV_per_atom": 0, "magnetic_order": "none"}, "repeats": [{"of": "harmonic phonons", "report": ["VASP repeated the harmonic phonons with r²SCAN, on our DFT code's structure, at all its wavevectors. The Born charges and ε∞ are our DFT code's.", "Stability of the harmonic phonons in r²SCAN: no mode is imaginary at the wavevectors that were calculated, and the interpolation finds none between them, though it can miss a weak instability to a uniform strain.", "At Γ the optical modes are at 47 (×3), 102 (×3), 114 (×3), 258 (×3), 264 (×3), 376 (×3), 395 (×3), 594 (×2), 647 (×3) and 744 cm⁻¹. That is without the field of a longitudinal wave, which raises no mode above the highest. No mode elsewhere is higher.", "On the zone's boundary, where a wave doubles the cell, the lowest mode at each point is 78 cm⁻¹ at X and 84 cm⁻¹ at L. The softest has 100% of its kinetic energy on Ba, and moves the atoms mostly along the wavevector. Ba moves furthest.", "Branches, with each element's share of their kinetic energy: 12 from 0 to 183 cm⁻¹ (49% Ba, 34% O, 15% Te); 6 from 244 to 310 cm⁻¹ (55% O, 42% Ca); 6 from 372 to 471 cm⁻¹ (82% O, 15% Te); 4 from 594 to 651 cm⁻¹ (95% O); 2 from 699 to 744 cm⁻¹ (95% O). The widest gap between them spans 123 cm⁻¹. The lowest gap runs from 183 to 244 cm⁻¹, and the frequency of its upper edge is 1.33 times that of its lower edge.", "The mean frequency is 311 cm⁻¹. By element it is 97 for Ba, 262 for Ca, 265 for Te and 398 for O. At 298 K the root-mean-square displacement along one axis is 0.084 Å for Ba, 0.067 Å for Ca, 0.053 Å for Te and 0.103 Å for O.", "The zero-point energy is 57.8 meV per atom, and the vibrational free energy, with it, is 21 meV per atom at 298 K, −80 at 600 K and −271 at 1000 K. At 298 K the entropy is 24.1 and the heat capacity at constant volume 20.0 J/(K·mol of atoms), which is 80% of 3R. These leave out anharmonicity and thermal expansion.", "For this check both codes moved the atoms by about 0.025 Å, and not the first run's 0.003, so our test by energy that the electrons kept their state is looser. VASP's energy at rest isn't tested, since the codes' energies can't be compared.", "VASP repeated the forces on our DFT code's structure."], "run_times": {"this_calculation": ["Our DFT code, r²SCAN single point, 12 runs: from 14 s (10 atoms, 4×4×4 k-mesh) to 25 s (20 atoms, 32 k-points) on 4 vCPUs (AMD EPYC), summing to 4.0 min.", "Our DFT code, r²SCAN single point, 26 runs (40 atoms, 16 k-points): 12 to 24 s each on 16 vCPUs (AMD EPYC), summing to 6.8 min.", "phonopy, phonon spectrum and thermal properties from given force constants (10 atoms): 3 s on 4 vCPUs (AMD EPYC)."]}}], "notes_on_the_results": {"notes": ["The optical frequencies at Γ are without the shift of the longitudinal modes, which takes none above the highest.", "The zone's boundary is listed only where a wave doubles the cell. The softest mode there has 100% of its kinetic energy on Ba, and moves the atoms mostly along the wavevector. Ba moves furthest.", "The remaining notes are on the crystal's structure and ground state.", "The crystal's relaxation began in space group C2/m with 10 atoms in the primitive cell, and ended within 0.03 Å of the higher symmetry of space group Fm-3m."]}, "run_times": {"this_property": ["Our DFT code, r²SCAN single point, 13 runs: from 7 s (10 atoms, 4×4×4 k-mesh) to 30 s (20 atoms, 32 k-points) on 4 vCPUs (AMD EPYC), summing to 4.8 min.", "Our DFT code, r²SCAN single point, 26 runs (40 atoms, 16 k-points): 12 to 19 s each on 16 vCPUs (AMD EPYC), summing to 6.4 min.", "Our DFT code, r²SCAN DFPT permittivity and Born charges with their ground state (10 atoms, 4×4×4 k-mesh, further k-points of its own for the field's response): 10 s on 16 vCPUs (AMD EPYC).", "phonopy, phonon spectrum and thermal properties from given force constants (10 atoms): 4 s on 4 vCPUs (AMD EPYC).", "phonopy, phonon density of states from given force constants (10 atoms): 4 s on 4 vCPUs (AMD EPYC).", "phonopy, phonon dispersion from given force constants (10 atoms): 3 s on 4 vCPUs (AMD EPYC).", "Together these used 2.1 vCPU-hours."]}}